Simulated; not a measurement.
{"formula": "AgMnSnSe4", "space_group": "Imma", "property": "magnetocrystalline anisotropy and orbital moments", "method": {"name": "r²SCAN with spin–orbit coupling, in the projected form, by second variation, summed by tetrahedra, without the spins' canting", "program": "dft", "known_error": "On 20 ferromagnetic metals in our tests, given their measured structures and orders, it had the measured easy direction for 16 and the anisotropy constant within a factor of two for 10, but another order can reverse its sign. r²SCAN has no unique form for spins that can tilt. On 60 random magnets with small cells, in the DFT code but with smearing, older PAW data and coarser k-meshes, the spin–orbit part in its multicollinear form, which we trust less, differed from the projected form's by a median of 21%, and had the other sign for 6."}, "notes": ["The anisotropy field is 2K/M, the magnetic hardness is √(K/μ₀M²), and the bound on the energy product is for a coercivity as large as that field.", "The anisotropy is for 0 K, and includes the dipolar energy. We haven't tested the orbital moments against measurements.", "An element's sites are numbered as they come in the structure.", "The remaining notes are on the crystal's structure and ground state.", "Without a U, r²SCAN can turn an insulating sulfide or selenide with moments into a metal, as r²SCAN did GaV₄S₈ in our tests, though most such metals had no gap in HSE06 either.", "r²SCAN can give a metal moments that are too large, or that the real one lacks, and can choose the wrong order."], "structure": {"cell": {"a": 7.796, "b": 8.001, "c": 10.918}, "sites": [["Ag", "4e", 0, 0.25, 0.6419], ["Mn", "4c", 0.25, 0.25, 0.25], ["Sn", "4a", 0, 0, 0], ["Se", "8h", 0, 0.0304, 0.2452], ["Se", "8i", 0.2399, 0.25, 0.0118]], "relaxed_in": "r²SCAN", "starting_structure": "a calculated one from the Alexandria database"}, "values": {"anisotropy_constant_MJ_per_m3": 0.74, "anisotropy_energy_meV_per_magnetic_atom": 0.79, "easy_axis": "c", "hard_axis": "b", "direction_is_clear_of_the_k_point_error": true, "anisotropy_field_T": 6.9, "magnetic_hardness_parameter": 3.58, "bound_on_the_energy_product_kJ_per_m3": 15, "spin_magnetisation_T": 0.27, "orbital_moments_μB": {"spins along c": {"Ag": 0.005, "Mn": 0.021, "Se1": 0.018, "Se2": 0.0}, "spins along a": {"Ag": 0.003, "Mn": 0.014, "Se1": 0.007, "Se2": 0.007}}}, "ground_state": {"method": "r²SCAN", "program": "dft", "energy_above_hull_meV_per_atom": 10, "magnetic_order": "ferromagnetic"}, "notes_on_the_results": {"notes": ["Spin–orbit coupling is added to the collinear state by second variation. In r²SCAN the spin moments within atomic spheres are Ag −0.03, Mn 3.98, Se1 −0.08, Se2 −0.03 μB.", "The easiest direction is c. Spins along a cost 0.79 meV per magnetic atom more, and along b, the hardest, 1.68. The barrier between the first two is K = 0.74 MJ/m³, to within about 0.04 from the k-points and how they are summed.", "In meV per magnetic atom, the energy along a less that along c is made of +0.85 from spin–orbit coupling in second variation with smearing, −0.03 from removing the smearing and −0.03 from the dipolar fields between the atoms (without a sample's shape). Half the change in each element's spin–orbit energy is Ag −0.09, Mn +0.12, Sn +0.07, Se +0.79. That splits what two elements cause together equally between them, and would add up to the first part if second order were exact.", "Orbital moments are means over a site's atoms, projected on orthogonalised (Löwdin) atomic orbitals, in second variation, and positive where parallel to the atom's spin.", "The dipolar part is summed over the spin density of the run without spin–orbit coupling. It leaves out each atom's field on itself, taking an atom to be all the points that lie nearest to it.", "In its projected form, r²SCAN sees the spin density only along the direction that is being tested, so a tilt of the spins away from that direction has no exchange field. Symmetry lets the spins cant when they lie along some of these directions. The projected form leaves out the energy of that canting, which can exceed the whole anisotropy, and reverse its sign.", "The finest k-mesh has 1,000 points. The directions' energies are summed on it by tetrahedra, which have no smearing but converge more slowly with the k-mesh. The density, the spin and orbital moments and the elements' shares have a Gaussian smearing of 0.1 eV. The PAW data and the cutoff, of 528 eV, are the defaults of the DFT code."]}, "run_times": {"this_property": ["r²SCAN single point (14 atoms, 5×5×5 k-mesh, spin-polarised): 30 s on 8 vCPUs (Intel Xeon).", "NumPy and SciPy, dipolar sum over the spin density: 10 s on 8 vCPUs (Intel Xeon).", "r²SCAN single point with force-theorem magnetic anisotropy, continued from the converged state (14 atoms, 5×5×5 k-mesh, 10×10×10 k-mesh for the non-self-consistent bands, spin-polarised): 4.2 min on 8 vCPUs (Intel Xeon).", "Together these used 39 vCPU-minutes."]}}